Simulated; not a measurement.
{"formula": "LiV3O8", "space_group": "P2_1/m", "property": "dielectric response", "method": {"name": "r²SCAN perturbation theory, at 0 K", "program": "dft", "known_error": "In our tests against measurements, in r²SCAN, electronic permittivities over 5, in transition metals' compounds, were typically 16% too high (12 crystals)."}, "notes": ["The indices and the reflectance, at normal incidence, hold well below the gap and above the vibrations, and the polarisability is by Clausius and Mossotti's relation. A single permittivity is a mean over directions, and the single index and the reflectance follow from the mean electronic permittivity. The principal indices are listed lowest first, and the birefringence is their spread.", "Tensors have x along a and y in the plane of a and b, and a Born tensor is that of the atom at its site's listed position, with a row for each direction of the field. An element's sites are numbered in the structure's order.", "The listed frequencies are harmonic, at Γ and transverse, with each degenerate set given once, and a negative one is imaginary. Stability away from Γ wasn't calculated.", "The remaining notes are on the crystal's structure and ground state.", "The gap in r²SCAN is typically 20 to 30% too narrow, by our tests."], "values": {"static_permittivity": null, "electronic_permittivity": 5.12, "ionic_permittivity": null, "refractive_index": 2.26, "principal_refractive_indices": [1.908, 2.341, 2.497], "birefringence": 0.589, "reflectance_below_the_gap": 0.15, "electronic_polarisability_Å3_per_formula_unit": 18.6, "static_permittivity_tensor": null, "electronic_permittivity_tensor": [[3.67, 0, 0.22], [0, 6.24, 0], [0.22, 0, 5.45]], "born_charges_e": [{"site": "Li", "mean": 1.48, "tensor": [[1.65, 0, -0.4], [0, 1.09, 0], [0.24, 0, 1.69]]}, {"site": "V1", "mean": 4.79, "tensor": [[3.05, 0, 0.26], [0, 5.82, 0], [0.7, 0, 5.5]]}, {"site": "V2", "mean": 5.64, "tensor": [[2.53, 0, 0.96], [0, 7.73, 0], [-1.19, 0, 6.68]]}, {"site": "V3", "mean": 4.92, "tensor": [[3.17, 0, -0.15], [0, 7.01, 0], [1.13, 0, 4.58]]}, {"site": "O1", "mean": -2.8, "tensor": [[-1.3, 0, -0.17], [0, -5.94, 0], [-0.52, 0, -1.15]]}, {"site": "O2", "mean": -2.84, "tensor": [[-1.05, 0, -0.48], [0, -6.12, 0], [-0.22, 0, -1.36]]}, {"site": "O3", "mean": -2.43, "tensor": [[-1.43, 0, -0.53], [0, -4.82, 0], [-0.85, 0, -1.05]]}, {"site": "O4", "mean": -1.41, "tensor": [[-1.69, 0, -0.82], [0, -0.56, 0], [-0.87, 0, -1.99]]}, {"site": "O5", "mean": -2.14, "tensor": [[-0.83, 0, -0.4], [0, -1.24, 0], [-0.24, 0, -4.34]]}, {"site": "O6", "mean": -1.41, "tensor": [[-1.43, 0, 1.16], [0, -0.83, 0], [0.83, 0, -1.97]]}, {"site": "O7", "mean": -1.55, "tensor": [[-1.66, 0, 1.05], [0, -0.85, 0], [1.24, 0, -2.14]]}, {"site": "O8", "mean": -2.24, "tensor": [[-1.01, 0, -0.49], [0, -1.27, 0], [-0.23, 0, -4.45]]}], "infrared_active_frequencies_cm-1": [9, 79, 84, 103, 148, 190, 198, 216, 216, 244, 253, 261, 263, 273, 282, 320, 321, 326, 346, 393, 458, 465, 489, 525, 526, 572, 599, 630, 729, 834, 978, 1007, 1049], "permittivity_that_each_adds": null, "other_optical_frequencies_cm-1": [-7, 67, 76, 120, 143, 152, 174, 189, 217, 223, 233, 247, 250, 269, 272, 286, 289, 310, 316, 319, 337, 360, 394, 453, 485, 505, 509, 546, 634, 667, 723, 744, 811, 993, 1014, 1063], "highest_polar_longitudinal_frequency_cm-1": 1065}, "structure": {"cell": {"a": 6.687, "b": 3.547, "c": 11.736, "beta": 104.67}, "sites": [["Li", "2e", 0.1839, 0.25, 0.1818], ["V", "2e", 0.6964, 0.25, 0.0381], ["V", "2e", 0.7304, 0.25, 0.3069], ["V", "2e", 0.8691, 0.25, 0.5808], ["O", "2e", 0.0527, 0.25, 0.4286], ["O", "2e", 0.1809, 0.25, 0.6758], ["O", "2e", 0.3928, 0.25, 0.9589], ["O", "2e", 0.5043, 0.25, 0.22], ["O", "2e", 0.6695, 0.25, 0.4506], ["O", "2e", 0.7628, 0.25, 0.6884], ["O", "2e", 0.8224, 0.25, 0.938], ["O", "2e", 0.8738, 0.25, 0.1731]], "relaxed_in": "r²SCAN", "starting_structure": "a calculated one from the Materials Project"}, "ground_state": {"method": "r²SCAN", "program": "dft", "energy_above_hull_meV_per_atom": 0, "magnetic_order": "none"}, "notes_on_the_results": {"notes": ["The static permittivity is too unsure to count as a result. A polar vibration, at 9 cm⁻¹, is too near zero to tell whether the crystal would distort, since for such a vibration a real frequency under 48 cm⁻¹ can't be told from an imaginary one. As calculated, the static permittivity would be 553 along b, and from 7.05 to 30.5 in the plane of a and c, with a mean of 197.", "The lowest optical vibration's kinetic energy is 96% Li, and the highest one's 74% O and 26% V.", "The structure's symmetry forbids piezoelectricity."]}, "run_times": {"this_property": ["r²SCAN DFPT Γ-point phonons, permittivity and Born charges with their ground state (24 atoms, 60 k-points, further k-points of its own for the field's response): 47 s on 16 vCPUs (AMD EPYC).", "r²SCAN DFPT Γ-point phonons with their ground state (24 atoms, 210 k-points): 4.4 min on 16 vCPUs (AMD EPYC).", "Together these used 83 vCPU-minutes."]}}